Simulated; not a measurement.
{"step": "CH3N(CH2)CH2CH(CH3)O* + O* → CH3N(CH)CH2CH(CH3)O* + OH*", "face": "Ni(111)", "about": "Part of a network of reactions for the thermal atomic layer deposition of Ni on itself. The slab was cut from the crystal at rev-vdW-DF2's lattice (a = 3.497 Å), and is 6.1 Å thick, with its lowest 50% of atoms held. It's a magnet in rev-vdW-DF2, with up to 0.7 μB on an atom, and the learned potentials that proposed its structures take no spin. In rev-vdW-DF2's tests of this slab with Cl, CO and an adatom, a finer k-mesh than the energies' moved an energy of adsorption by up to 0.01 eV (0.8%), a wider cell (where the site was the same) by 0.007 eV (0.4%), and more held layers by 0.01 eV (0.6%), where the percentages are of those energies' mean size. r²SCAN+rVV10 makes the clean slab a stronger magnet than rev-vdW-DF2 does (0.81 μB an atom against 0.65), and can stand apart on it: counted from CH₄ and H₂, it puts a C atom 0.48 eV higher, against at most 0.13 on the pure metals without spin.", "method": "Plane-wave PAW DFT in our DFT code. rev-vdW-DF2 made the structures and vibrations, from starts that learned potentials proposed, and r²SCAN+rVV10, optB88-vdW and RPBE are single points on those structures. optB88-vdW is close kin to rev-vdW-DF2, so their agreement shows little, and RPBE has no dispersion, so it binds large fragments too weakly. A star marks what is adsorbed. Each fragment is alone in its cell on a clean face, where a film that grows is crowded and rough. Energies are electronic, with no zero-point energy unless they say so. The slab is Ni64, with its lowest 32 atoms held, in a cell of 0.85 nm² by 22.5 Å, with a dipole correction. Its k-mesh is 2×2 shifted for structures and 3×3 shifted for energies, which are extrapolated from a Gaussian smearing of 0.2 eV. Each energy had a search for lower electronic states. rev-vdW-DF2's also tested for a magnet, and the other methods have spin only where it found one. Wavenumbers are with the slab held still, so by the reduced mass the stretch of a bond to one of its atoms is too low, by up to about half where that atom is much the lighter. Reactants and products are each at their lowest found, and apart, from runs that aren't among those timed here. Atoms count as bonded within 1.22 times the sum of their covalent radii plus 0.1 Å, and hollows of different stacking aren't told apart.", "search": "The learned potential PET-MAD began 18 scans and 40 guesses with the bonds half made, and refined the lowest, which it also tried at 24 other places. Another learned potential climbed from 32 copies of the lowest tops. DFT tried 3 of the lowest paths, and a lower one may exist. Moves between sites and conformers are taken to be faster than the step. One calculator jumped between all these structures, which is the likely cause of any warning on its trajectory's energy.", "known_errors": ["Against 15 barriers of small molecules on Ru, Rh, Ir and NiAl, derived from measurements (three are those of functionals that match molecular beams, one of them RPBE), the mean absolute error was 0.41 eV (46% of the mean size) in rev-vdW-DF2, 0.50 (55%) in r²SCAN+rVV10, 0.35 (39%) in optB88-vdW and 0.16 (18%) in RPBE. On average rev-vdW-DF2 put the 7 from the gas 0.56 eV (77%) too low, the 5 splittings on the surface 0.29 eV (31%) too low and the 3 recombinations 0.28 eV (22%) too high. In rev-vdW-DF2, 29 differences between them of over 0.2 eV (0.87 on average) were 58% off, and 86% had the right sign. So rev-vdW-DF2 missed our pass mark (0.2 eV and 25%, with differences under 50% off and 85% right in sign). RPBE met it. Trends between faces are barely tested. No measured case had a halogen, a precursor or a large ligand, or was on Mo or a silicide.", "A random 162 steps were searched again on PET-MAD alone, about three times as hard and from another seed. In rev-vdW-DF2 its top was over 0.1 eV lower (about 14% of a typical barrier) in 24, and that much higher in 11. Only 10 of the lower ones were converged saddles that lead to the products, and those were at most 0.5 eV lower.", "As a test of the program alone, VASP made r²SCAN+rVV10 single points on the same structures for 1099 steps of smaller fragments without spin. Its barriers differed from our DFT code's by a mean 0.004 eV (0.6% of their mean size), and by at most 0.03."], "outcome": "The top is a saddle that was converged on DFT's forces, with a negative curvature along its mode. DFT relaxations from its two sides gave the structures before and after it. Those could stop at 0.05 eV/Å, so either may be a shelf and no true minimum.", "top_above_the_reactants_eV": {"rev-vdW-DF2": 1.26, "r²SCAN+rVV10": 1.07, "optB88-vdW": 1.35, "RPBE": 1.31, "range": "0.28 eV, 22% of their mean size (0.28 eV without RPBE)"}, "reaction_energy_eV": {"rev-vdW-DF2": 0.12, "r²SCAN+rVV10": 0.02, "optB88-vdW": 0.21, "RPBE": 0.01, "range": "0.20 eV, of values near zero (0.19 eV without RPBE)", "signs": "too near zero to tell"}, "rates": {"about": "By transition-state theory, at kT/h over the highest in free energy of the top and the two sides, with no tunnelling, diffusion or count of equivalent paths. Where two fragments meet, a constant is per site, and is to be multiplied by both coverages. The adsorbate's atoms vibrate harmonically on a rigid slab, with imaginary modes and those under 50 cm⁻¹ raised to that, which understates the entropy of what is loosely bound.", "°C": [200, 300, 400], "forward": {"rev-vdW-DF2_zero_point_change_to_the_top_eV": -0.19, "rev-vdW-DF2_prefactor_over_the_top_at_300_°C_per_s": "9.9e+12", "log10_rate_constant_per_s": {"rev-vdW-DF2": [1.5, 3.6, 5.1], "r²SCAN+rVV10": [3.5, 5.2, 6.5], "optB88-vdW": [0.6, 2.8, 4.4], "RPBE": [1.0, 3.1, 4.7], "range": [2.9, 2.4, 2.1], "range_without_RPBE": [2.9, 2.4, 2.1]}}, "backward": {"rev-vdW-DF2_zero_point_change_to_the_top_eV": -0.11, "rev-vdW-DF2_prefactor_over_the_top_at_300_°C_per_s": "1.4e+12", "log10_rate_constant_per_s": {"rev-vdW-DF2": [1.3, 3.2, 4.5], "r²SCAN+rVV10": [2.2, 4.0, 5.2], "optB88-vdW": [1.3, 3.2, 4.5], "RPBE": [-0.5, 1.7, 3.3], "range": [2.7, 2.3, 1.9], "range_without_RPBE": [0.9, 0.8, 0.7]}}}, "in_rev-vdW-DF2": {"apart": {"CH3N(CH2)CH2CH(CH3)O*": "C to 1 Ni; N to 1 Ni; O to 3 Ni", "O*": "O to 3 Ni", "CH3N(CH)CH2CH(CH3)O*": "C to 3 Ni; H to 1 Ni; O to 3 Ni", "OH*": "O to 3 Ni"}, "along_the_path": {"before": {"eV_against_the_top_on_the_structures_mesh": -1.09, "parting_C1–H3_Å": 1.1, "forming_H3–O19_Å": 2.38, "bonded": "C to 2 Ni; N to 1 Ni; O to 3 Ni (×2)"}, "top": {"eV_against_the_top_on_the_structures_mesh": 0.0, "parting_C1–H3_Å": 1.51, "forming_H3–O19_Å": 1.27, "bonded": "C to 2 Ni; H to 1 Ni; N to 1 Ni; O to 3 Ni (×2)"}, "after": {"eV_against_the_top_on_the_structures_mesh": -0.8, "parting_C1–H3_Å": 2.76, "forming_H3–O19_Å": 0.98, "bonded": "C to 3 Ni; N to 1 Ni; O to 3 Ni; O to 2 Ni"}}, "at_the_top": {"bonds_to_the_slab_Å": {"C1–Ni(s)": [1.99, 2.0], "H3–Ni(s)": [1.75], "N4–Ni(s)": [2.04], "O18–Ni(s)": [1.94, 1.96, 2.04], "O19–Ni(s)": [1.89, 1.9, 2.13]}, "own_bonds_Å": {"C1–N4": 1.48, "N4–C5": 1.48, "N4–C9": 1.49, "C9–C12": 1.53, "C12–C14": 1.52, "C12–O18": 1.44}, "bader_charge_e": -1.46, "bader_charges_e": {"C1": -0.15, "N4": -0.93, "C5": 0.29, "C9": 0.28, "C12": 0.48, "C14": 0.02, "O18": -1.04, "O19": -0.96}, "work_function_eV": {"clean": 5.33, "with_it": 3.86}, "d_band_centre_of_the_bonded_atoms_when_clean_eV": -1.46, "moment_of_the_cell_μB": {"clean": 41.45, "with_it": 41.53}, "largest_move_of_a_slab_atom_Å": 0.13, "wavenumbers_cm-1": "1624i 68 114 124 178 202 217 223 241 265 284 297 327 358 391 433 471 489 516 539 544 588 809 823 883 894 945 1008 1039 1077 1096 1104 1138 1161 1185 1257 1278 1298 1344 1357 1386 1401 1416 1421 1425 1430 1440 2864 2887 2893 2915 2942 2953 2965 3011 3013 3023", "structure_Å": "C1 0.00 0.00 1.61; H2 0.84 0.00 2.34; H3 -0.25 1.48 1.70; N4 -1.15 -0.81 2.08; C5 -2.13 -0.04 2.89; H6 -1.68 0.27 3.85; H7 -2.45 0.85 2.33; H8 -3.02 -0.67 3.07; C9 -0.71 -2.02 2.83; H10 -0.61 -1.75 3.90; H11 0.28 -2.31 2.44; C12 -1.62 -3.24 2.71; H13 -2.67 -2.98 2.96; C14 -1.14 -4.38 3.59; H15 -1.76 -5.27 3.42; H16 -0.10 -4.64 3.34; H17 -1.19 -4.10 4.65; O18 -1.62 -3.69 1.33; O19 -0.35 2.71 1.39; Ni(s) 0.88 -0.95 0.09; Ni(s) -0.37 1.10 0.00; Ni(s) -1.64 -0.98 0.11; Ni(s) -1.59 -5.29 0.08; Ni(s) -2.90 -3.08 0.02; Ni(s) -0.31 -3.12 -0.01; Ni(s) -1.63 3.33 0.12; Ni(s) 0.86 3.31 0.07"}}, "run_times": ["a search for a fragment's poses with the learned potential PET-MAD (82 atoms): 726 s on 16 vCPUs (AMD EPYC).", "a search for a step's saddles with the learned potential PET-MAD (83 atoms): 1,936 s on 16 vCPUs (Intel Xeon).", "rev-vdW-DF2 search for a saddle and its ends in our DFT code, with the learned potential PET-MAD choosing the steps (83 atoms): 5,126 s on 16 vCPUs (AMD EPYC).", "rev-vdW-DF2 relaxation of a slab in our DFT code (64 atoms): 78 s on 16 vCPUs (AMD EPYC).", "rev-vdW-DF2 single point on a slab in our DFT code, with a search for lower electronic states, 3 runs (64 to 83 atoms): 145 to 487 s each on 16 vCPUs (AMD EPYC, Intel Xeon).", "r²SCAN+rVV10 single point on a slab in our DFT code, with a search for lower electronic states, 2 runs (64 to 83 atoms): 550 to 552 s each on 16 vCPUs (AMD EPYC, Intel Xeon).", "optB88-vdW single point on a slab in our DFT code, with a search for lower electronic states, 2 runs (64 to 83 atoms): 158 to 547 s each on 16 vCPUs (AMD EPYC, Intel Xeon).", "RPBE single point on a slab in our DFT code, with a search for lower electronic states, 2 runs (64 to 83 atoms): 240 to 316 s each on 16 vCPUs (Intel Xeon).", "searches for saddles and their ends with a learned potential, and not DFT (83 atoms): 16 s on one shared H100.", "rev-vdW-DF2 force constants of an adsorbate by finite differences in our DFT code, 4 runs (83 atoms): 668 to 2,402 s each on 16 vCPUs (AMD EPYC, Intel Xeon)."]}